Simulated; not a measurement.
{"formula": "Sn2S3", "space_group": "Pnma", "property": "relaxed structure and ground state", "method": {"name": "r²SCAN+D3", "program": "dft", "in_general": "The crystal is relaxed with density functional theory in a plane-wave PAW code, using r²SCAN+D3, with spin. That is r²SCAN, a meta-GGA functional, with the D3(BJ) correction for dispersion forces. DFT starts from a learned potential's guess (PET-MAD or PET-OMat) where that lies near the starting structure, and from the starting structure too where the guess goes far. A few collinear magnetic orders are tried wherever a moment survives, and the relaxation keeps the starting symmetry unless such an order lowers it. All this is at 0 K, for perfectly ordered crystals, without zero-point energy, spin–orbit coupling or a Hubbard U. D3 adds an attraction between pairs of atoms, whose strength goes by their elements and their numbers of neighbours. It is used with Becke–Johnson damping and without its three-body term. D4 has one, but its pair terms differ too, since they depend on charges and have other fitted numbers. In the binding between layers, chains or molecules, that difference outweighed the triples in about half of 38 crystals that we compared. For some elements the pairs' strength can change abruptly with the number of neighbours, which put steps of up to 75 meV per atom in the energies of their measured crystals as we scaled the cells. Such steps turned up with Cr, Mn, Fe, Co, Ni, Ge, Mo, Tc, Ru, Pd, In, Sn, W, Re, Tl and Pb, though seldom with some of them."}, "notes": ["The dispersion term of r²SCAN+D3 can change abruptly with an atom's number of neighbours. As we scaled measured crystals' cells, this put steps of up to 6 meV per atom in the energies of some with Sn. We didn't check this crystal or its elements' references for such a step. One could make its cell and energy wrong."], "values": {"volume_Å3_per_atom": 23.75, "density_g_per_cm3": 4.67, "formation_energy_eV_per_atom": -0.519, "band_gap_eV": 0.85, "least_direct_gap_eV": 0.95, "magnetic_order": "none"}, "structure": {"cell": {"a": 8.993, "b": 3.754, "c": 14.067}, "sites": [["Sn", "4c", 0.0227, 0.25, 0.1683], ["Sn", "4c", 0.1628, 0.25, 0.5515], ["S", "4c", 0.0196, 0.25, 0.3935], ["S", "4c", 0.164, 0.25, 0.9959], ["S", "4c", 0.2838, 0.25, 0.7122]], "relaxed_in": "r²SCAN+D3", "starting_structure": "a measured one from the Crystallography Open Database", "before_relaxation": {"space_group": "Pnma", "cell": {"a": 8.878, "b": 3.751, "c": 14.02}, "sites": [["Sn", "4c", 0.0149, 0.25, 0.1694], ["Sn", "4c", 0.1649, 0.25, 0.552], ["S", "4c", 0.0195, 0.25, 0.3936], ["S", "4c", 0.1612, 0.25, 0.9952], ["S", "4c", 0.2863, 0.25, 0.7125]]}}, "measured": ["Measured at an unlisted temperature: a = 8.878 Å, b = 3.751 Å and c = 14.020 Å (Kniep et al., Acta Crystallographica B, 1982; COD 9011236). The relaxed volume is 1.7% larger. In the measured cell, the relaxed fractional coordinates put every atom within 0.08 Å of its measured place."], "notes_on_the_results": {"notes": ["Relaxed Sn₂S₃: space group Pnma, 20 atoms in the primitive cell, 23.75 Å³ per atom, 4.67 g/cm³", "Neighbours: Sn1 has 4 S (2 at 2.63, 1 at 2.74 and 1 at 3.17 Å) [SnS₄, all to one side, with angles of 77, 84, 91 and 153°; 2 more S at 3.42 Å]. Sn2 has 6 S at 2.51 to 2.61 Å [SnS₆ octahedron, angles 87 to 94°]. S1 has 4 Sn (1 at 2.57, 2 at 2.61 and 1 at 3.17 Å). S2 has 3 Sn (2 at 2.56 and 1 at 2.74 Å). S3 has 3 Sn (1 at 2.51 and 2 at 2.63 Å). The shortest Sn–Sn distance is 3.75 Å.", "The strongest bonds, judged by their lengths, form chains, and the shortest contact between those is Sn–S at 3.17 Å.", "Formation energy: −0.519 eV per atom, from grey Sn (space group Fd-3m) and orthorhombic S₈ (space group Fddd).", "Magnetism: no moments survive from a start with parallel spins.", "Band gap (r²SCAN+D3): 0.85 eV, indirect, from a point near k = (0.12, 0.02, 0.04) to the zone-boundary point k = (0, 0.5, 0.5). The least direct gap is 0.95 eV, at a point near k = (0.08, 0, 0.37). Here k is in the reciprocal axes of the conventional cell."]}, "run_times": {"this_calculation": ["r²SCAN+D3 single point (20 atoms, 20 k-points, spin-polarised): 40 s on 4 vCPUs (Intel Xeon).", "r²SCAN+D3 relaxation, 3 runs (20 atoms): from 8 s (84 k-points, 2 steps) to 27 s (42 k-points, 5 steps) on 16 vCPUs, summing to 50 s.", "r²SCAN+D3 single point with band energies, 3 runs (20 atoms, 48 k-points): from 6 s (bands at 18 k-points) to 19 s (bands at 75 k-points) on 16 vCPUs, summing to 32 s.", "r²SCAN+D3 single point with band energies (20 atoms, 48 k-points, bands at 11 k-points): 23 s on 4 vCPUs (Intel Xeon).", "s-dftd3, D3 dispersion energies at several volumes (20 atoms): 1 s on 4 vCPUs (Intel Xeon).", "Together these used 26 vCPU-minutes."]}}